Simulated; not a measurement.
{"formula": "GdTaO4", "space_group": "Cmc2_1", "property": "magnetocrystalline anisotropy and orbital moments", "method": {"name": "r²SCAN with spin–orbit coupling, in the projected form, by second variation, and then self-consistently, without the spins' canting", "program": "dft", "known_error": "On insulators of Gd and Eu in our tests, the results that passed our checks missed the measured anisotropy by up to 0.4 meV for each such atom. r²SCAN has no unique form for spins that can tilt. On 60 random magnets with small cells, in the DFT code but with older PAW data and coarser k-meshes, the spin–orbit part in its multicollinear form, which we trust less, differed from the projected form's by a median of 21%, and had the other sign for 6."}, "notes": ["These values belong to the calculated collinear order, which may well not be the real one, and another order would have others.", "In the calculated order, spins are opposed in all of the Gd–Gd pairs at 3.85 Å and in none at 3.88 Å. The real crystal's pattern can be another.", "A half-filled f shell has next to no orbital moment, so its own anisotropy is small. In our tests on gadolinium and on compounds of it and of europium, the results that passed our checks missed the measured anisotropy by up to 0.4 meV for each such atom in insulators, in r²SCAN, and by up to 1.8 in metals, in PBEsol.", "The anisotropy is for 0 K, and includes the dipolar energy. We haven't tested the orbital moments against measurements.", "The remaining notes are on the crystal's structure and ground state.", "In a wide-gap oxide of Ti, V, Nb, Ta, Mo or W, the gap in r²SCAN is typically 0 to 15% below the measured edge of absorption, by our tests.", "r²SCAN can choose the wrong magnetic order, or give one to a crystal that really has none."], "structure": {"cell": {"a": 3.88, "b": 14.958, "c": 5.468}, "sites": [["Gd", "4a", 0, 0.1865, 0], ["Ta", "4a", 0, 0.4152, 0.0564], ["O", "4a", 0, 0.0949, 0.6039], ["O", "4a", 0, 0.2995, 0.2739], ["O", "4a", 0, 0.3341, 0.7835], ["O", "4a", 0, 0.473, 0.398]], "relaxed_in": "r²SCAN", "starting_structure": "a calculated one from the Alexandria database"}, "values": {"anisotropy_constant_MJ_per_m3": 0.31, "anisotropy_energy_meV_per_magnetic_atom": 0.15, "easy_axis": "a", "hard_axis": "b", "direction_is_clear_of_the_known_error": false, "orbital_moments_μB": {"spins along a": {"Gd": 0.016}, "spins along c": {"Gd": 0.016}}}, "ground_state": {"method": "r²SCAN", "program": "dft", "energy_above_hull_meV_per_atom": 70, "magnetic_order": "antiferromagnetic"}, "notes_on_the_results": {"notes": ["Spin–orbit coupling is added to the collinear state by second variation, and then self-consistently. In r²SCAN the spin moments within atomic spheres are Gd ±6.85 μB. Without spin–orbit coupling, and on a rough k-mesh, the gap is about 4.0 eV. With the coupling, the narrowest in the self-consistent runs is 3.95 eV.", "The easiest direction comes out as a. Spins along c cost 0.154 meV per magnetic atom more, and along b, the hardest, 0.178. The barrier between the first two is K = 0.312 MJ/m³, to within about 0.005 from the k-points and their smearing. K is less than semilocal functionals can miss by for half-filled f shells, so which direction is easier isn't settled.", "In meV per magnetic atom, the energy along c less that along a is made of +0.013 from spin–orbit coupling in second variation, −0.001 from making it self-consistent and +0.142 from the dipolar fields between the atoms (without a sample's shape). Half the change in each element's spin–orbit energy is Gd +0.026, Ta −0.008, O +0.000. That splits what two elements cause together equally between them, and would add up to the first part if second order were exact.", "Orbital moments are means over a site's atoms, projected on orthogonalised (Löwdin) atomic orbitals, in second variation, and positive where parallel to the atom's spin.", "The dipolar part is summed over the spin density of the run without spin–orbit coupling. It leaves out each atom's field on itself, taking an atom to be all the points that lie nearest to it. With touching spheres as the atoms, it would be +0.141 meV per magnetic atom, in place of +0.142.", "In its projected form, r²SCAN sees the spin density only along the direction that is being tested, so a tilt of the spins away from that direction has no exchange field. Symmetry lets the spins cant when they lie along some of these directions. The projected form leaves out the energy of that canting, which can exceed the whole anisotropy, and reverse its sign. Second variation in the multicollinear form, which includes canting but can also give an ion a false anisotropy, above all one of spin ½, would make the whole energy along c less that along a +0.163 meV per magnetic atom, in place of +0.154.", "The finest k-mesh has 576 points, with a smearing of 0.05 eV. The directions are compared by their free energies at that smearing. The PAW data and the cutoff, of 594 eV, are the defaults of the DFT code.", "The remaining notes are on the crystal's structure and ground state.", "The crystal lies 70 meV per atom above another structure of this formula, one from the Materials Project in space group P2/c."]}, "run_times": {"this_property": ["r²SCAN single point (12 atoms, 72 k-points, spin-polarised): 11 s on 16 vCPUs (Intel Xeon).", "NumPy and SciPy, dipolar sum over the spin density: 3 s on 16 vCPUs (Intel Xeon).", "r²SCAN single point with force-theorem magnetic anisotropy, continued from the converged state (12 atoms, 72 k-points, 576-point k-mesh for the non-self-consistent bands, spin-polarised): 81 s on 16 vCPUs (Intel Xeon).", "r²SCAN+SOC single point, 3 runs (12 atoms, 576 k-points, non-collinear): 2.6 to 2.9 min each on 16 vCPUs (Intel Xeon), summing to 8.2 min.", "r²SCAN single point with force-theorem magnetic anisotropy (12 atoms, 72 k-points, 576-point k-mesh for the non-self-consistent bands, spin-polarised): 96 s on 16 vCPUs (Intel Xeon).", "Together these used 3.0 vCPU-hours."]}}